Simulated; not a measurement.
{"film": "amorphous Sn–Zn oxide (Sn:Zn = 2:1)", "atoms_in_a_cell": {"Sn": 38, "Zn": 19, "O": 95}, "method": "Plane-wave PAW calculations in our DFT code, on periodic amorphous cells of 52 to 72 metal atoms, which a learned potential quenched and r²SCAN relaxed. The other methods are single points there, and the nuclei are at rest. DD-PBE0 has 1/ε∞ of exact exchange, and HISS is a double range-separated hybrid. DD-RSH-CAM has Thomas and Fermi's range here, counting any filled outer d shells, which isn't fitted to ε(q) as the published method's is. In the gaps that share is 0.261 and that range 1.28 Å⁻¹, while for ε∞ DD-PBE0's share is 1.11 over r²SCAN's ε∞ of the cell. The structures are from the one k-point (¼, ¼, ¼), and the levels and masses from a 2×2×2 mesh that includes Γ. Permittivities are by perturbation theory, with the field on a shifted 2×2×2 mesh in r²SCAN, and at that one k-point in DD-PBE0, which lowered a hybrid's ε∞ by 1% in a cell of InGaZnO₄. The middle of the smooth cutoff is at 540 eV, or 510 in the hybrids and 570 in TASK, and the ageing's trials were at 330.", "film's_making": "The film is modelled by 6 cubic and periodic cells of 152 atoms, with no surface and no hydrogen of their own. They're fully oxidised (Sn at +4, Zn at +2), so no cation dopes them, and they have no carriers. A learned potential cooled each from a melt, at 30 K/ps from 1,900 to 700 K, at no pressure. Its cations began mixed at random, and cells so small can't show whether they would separate. r²SCAN relaxed the cells to zero pressure, though a cube keeps a shear stress, mostly of 1 to 2 GPa, and aged them: it put a vacancy (neutral, and +2) or a proton at each O, or a hydride beside each metal atom, relaxed, undid that and relaxed again, and kept forms that were over 0.04 eV lower with no O–O or metal–metal bond. A wider search can still find lower ones. A sputtered or ALD film isn't made so, and its structure may differ.", "definitions": "The gap is from the highest filled level to the lowest empty one. The former is a localised tail state, so it isn't a Tauc gap. An edge's zero is the electrostatic potential within 0.5 Å of the O nuclei, less the free atom's, as a mean. It depends on the PAW datasets, so only changes between films in one method mean anything. Those aren't band offsets, since the zero moves with O's neighbours, as a core level does. The mass is the mean of three at the conduction band's minimum, with no carriers. The ions' part is harmonic and at fixed strain, and one soft mode can raise it greatly, so a film's is its cells' median. A metal atom is bonded to each O within 2.6 Å for Sn and 2.5 Å for Zn. The number of atoms that a state is spread over is the inverse of the sum of their shares' squares. Bragg strength is the mean of the three largest |⟨exp(ik·r)⟩|², and crystal-like atoms are counted by Steinhardt's q₆, each for the more ordered of the cations and the anions. A cell that passed 0.35 or 25% was dropped.", "known_errors": "The following tests are of the same methods in amorphous In–Ga–Zn oxides, and not in this film. In one cell of InGaZnO₄, Γ alone gave gaps within 0.05 eV (1.1%) of this mesh's in r²SCAN, TASK, HSE06, PBE0, DD-RSH-CAM and G₀W₀, and finer meshes raised r²SCAN's ε∞ by 0.4%. G₀W₀'s gap there, at Γ, was 21% wider from HSE06 than from r²SCAN. Before any ageing, eight cells of InGaZnO₄ that were three times as large had mean gaps at Γ 11 ± 4% narrower in r²SCAN and 7 ± 2% in HSE06 than eight of 168 atoms (with standard errors). So the gap isn't converged in size, probably since a larger cell holds a deeper tail state. In r²SCAN those cells were 1.3 ± 0.8% denser, and their mean bonds 0.1 to 0.2% longer. For ten cells drawn at random across the films, r²SCAN in VASP (at 600 eV, with its own PAW datasets) gave gaps at Γ 1.2 to 2.7% narrower than our DFT code's, and pressures of 0.8 to 1.1 GPa, which our DFT code's stiffnesses turn into 0.8 to 1.2% more volume. With harder datasets, at 750 eV and Γ alone, one of them had −0.6 GPa.", "lab_check": "Measured amorphous oxides with Sn, Si or Mg were compared with the nearest of our films, or with a mean of two. Films with W, Al, Hf or any other added cation weren't checked, nor were any masses, edges or permittivities. Four densities, of In–Si and In–Sn oxides, were 7.2% off in r²SCAN (root mean square), and their changes by 60% of the measured ones, which misses our bars of 5 and 50%. In–Si's three were 5 to 9% too high and In–Sn's 4% too low, but they were measured in different ways. With no bar set, ours were 16 and 21% denser than an ALD Sn–Zn oxide and SnO₂ from solution. The peaks of nine In–O, Sn–O and Zn–O bond lengths were 0.8% off (root mean square), within our bar of 2%. Against six measured gaps of oxides with Sn or Mg, HSE06's were 17 to 45% too narrow (31% on average), which misses our bar of 15%, r²SCAN's 63% and TASK's 36%, while DD-RSH-CAM's were on average 18% too wide. HISS's and DD-PBE0's were 12 and 15% off, either way (root mean squares). No method gave the changes from film to film better than guessing none, though the papers' ways of reading a gap differ by about as much as their films do. A measured gap is an extrapolated onset, which leaves out the tail states that set these.", "cell": 4, "structure_in_r²SCAN": {"cube's_side_Å": 12.2339, "positions_Å": ["Sn 9.194 3.634 11.422", "Sn 1.897 1.520 4.575", "Sn 6.992 6.228 10.535", "Sn 8.861 6.887 0.716", "Sn 8.309 9.472 10.481", "Sn 0.093 5.986 7.624", "Sn 2.591 7.179 11.209", "Sn 3.663 3.740 6.088", "Sn 12.007 3.326 1.662", "Sn 9.405 0.788 9.494", "Sn 4.266 4.415 9.492", "Sn 4.964 2.006 2.299", "Sn 0.566 4.647 10.914", "Sn 10.199 0.395 0.826", "Sn 8.141 6.586 4.112", "Sn 1.930 6.614 4.861", "Sn 7.068 0.279 11.717", "Sn 0.421 6.772 1.753", "Sn 10.227 3.602 7.477", "Sn 1.512 2.488 8.171", "Sn 3.380 7.874 7.744", "Sn 7.035 3.279 5.189", "Sn 11.194 8.026 5.449", "Sn 1.582 0.079 1.615", "Sn 5.117 7.486 1.120", "Sn 11.504 0.098 6.924", "Sn 11.596 9.275 0.402", "Sn 5.274 9.718 10.418", "Sn 10.777 1.771 4.300", "Sn 3.923 1.124 10.954", "Sn 6.019 6.418 6.952", "Sn 5.069 8.650 4.188", "Sn 8.447 3.330 2.256", "Sn 1.732 10.274 5.282", "Sn 2.126 10.534 11.428", "Sn 6.106 10.106 7.380", "Sn 4.898 0.145 5.345", "Sn 8.464 9.716 4.919", "Zn 10.604 7.357 10.064", "Zn 2.641 11.698 8.412", "Zn 8.196 0.634 6.471", "Zn 4.907 11.020 1.363", "Zn 5.901 1.223 8.392", "Zn 2.128 9.322 2.447", "Zn 7.474 3.732 8.667", "Zn 0.456 1.478 11.295", "Zn 0.795 9.319 8.199", "Zn 8.758 6.921 7.558", "Zn 3.071 4.420 0.345", "Zn 11.254 10.885 3.231", "Zn 11.545 11.015 10.110", "Zn 5.821 3.839 12.204", "Zn 8.383 10.056 1.617", "Zn 7.585 0.347 3.139", "Zn 9.477 9.840 7.725", "Zn 4.613 4.970 3.241", "Zn 11.065 4.882 4.354", "O 0.025 10.514 6.436", "O 5.239 9.237 2.179", "O 9.028 6.433 10.968", "O 10.873 7.348 0.766", "O 7.852 0.887 8.312", "O 5.515 0.283 3.306", "O 7.296 5.803 8.565", "O 9.383 3.554 9.370", "O 6.780 2.610 1.302", "O 3.769 11.140 10.470", "O 1.776 2.854 6.106", "O 10.763 3.342 5.550", "O 3.506 6.387 0.642", "O 5.561 3.300 3.776", "O 3.121 1.278 9.087", "O 4.507 6.223 8.266", "O 2.806 11.978 5.282", "O 8.142 12.203 1.165", "O 6.693 8.216 10.452", "O 10.373 10.617 1.321", "O 0.303 8.759 2.110", "O 5.538 4.497 6.146", "O 0.120 0.757 5.193", "O 5.017 11.931 7.388", "O 1.441 8.731 11.902", "O 1.337 3.613 0.410", "O 10.286 5.649 7.429", "O 12.173 1.301 1.016", "O 4.396 3.845 1.587", "O 10.382 3.366 2.983", "O 2.913 10.733 1.192", "O 3.021 3.886 8.004", "O 2.052 6.557 6.918", "O 4.202 8.529 11.668", "O 10.131 6.635 4.375", "O 6.181 10.663 12.024", "O 8.355 1.723 10.961", "O 3.153 9.340 4.081", "O 10.939 9.273 10.768", "O 9.410 8.469 6.327", "O 10.407 0.401 2.888", "O 7.704 6.019 5.957", "O 0.962 6.250 12.157", "O 7.319 4.228 10.996", "O 11.841 7.963 7.474", "O 9.899 0.422 5.664", "O 6.804 8.235 7.318", "O 5.128 5.583 10.836", "O 0.068 3.977 7.867", "O 8.382 7.615 2.461", "O 6.827 10.479 9.268", "O 4.135 3.126 11.187", "O 0.439 11.065 0.224", "O 10.398 9.566 4.288", "O 12.117 5.126 2.606", "O 5.467 10.350 5.356", "O 11.155 3.980 11.879", "O 8.255 3.311 6.810", "O 8.692 11.422 10.808", "O 10.944 0.515 10.974", "O 0.483 2.453 3.400", "O 9.216 8.427 9.029", "O 1.173 10.699 9.598", "O 4.942 0.740 0.625", "O 0.982 11.168 3.245", "O 0.085 6.003 5.467", "O 4.603 9.268 8.546", "O 7.910 10.722 3.346", "O 12.040 6.096 9.669", "O 9.618 2.328 0.828", "O 2.466 9.666 7.106", "O 3.905 1.954 5.180", "O 7.971 10.757 6.578", "O 0.899 2.832 10.061", "O 8.898 4.832 0.966", "O 2.240 7.962 9.388", "O 3.127 4.991 4.624", "O 0.995 0.588 7.840", "O 7.847 4.641 3.720", "O 6.753 6.586 0.424", "O 2.169 0.573 11.842", "O 4.459 7.524 5.875", "O 5.770 0.797 10.316", "O 5.202 6.804 3.085", "O 2.848 1.271 2.685", "O 7.068 8.302 4.567", "O 6.496 1.363 5.838", "O 0.852 8.451 4.890", "O 5.636 3.186 8.644", "O 8.596 8.886 0.136", "O 2.082 6.948 2.911", "O 2.520 5.229 10.426", "O 10.425 11.343 8.470", "O 8.231 2.031 3.844", "O 10.677 1.659 8.076"], "greatest_shear_stress_from_being_held_cubic_GPa": 1.4}, "network_in_r²SCAN": {"percent_of_atoms_by_their_number_of_bonds": {"Sn": {"5": 18, "6": 79, "7": 3}, "Zn": {"4": 58, "5": 37, "6": 5}, "O": {"2": 1, "3": 75, "4": 24}}, "bonds'_quartiles_Å": {"Sn–O": [2.027, 2.069, 2.128], "Zn–O": [1.959, 2.029, 2.095]}, "percent_of_linked_polyhedra_that_share": {"a corner": 78, "an edge": 21, "a face": 1}, "radius_of_a_cell's_widest_void_to_the_nuclei_Å": 2.4, "Bragg_strength": 0.17, "percent_of_crystal-like_atoms": 4, "mean_Bader_charges_e": {"Sn": 2.55, "Zn": 1.35, "O": -1.29}}, "edge_states_in_HSE06": {"highest_filled": {"atoms_that_it_is_spread_over": 3, "percent_on": {"Sn": 2, "Zn": 1, "O": 97}}, "lowest_empty": {"atoms_that_it_is_spread_over": 134, "percent_on": {"Sn": 35, "Zn": 11, "O": 53}}}, "warnings_on_these_values": ["permittivities: soft_polar_mode", "DD-PBE0's ε∞: coarse_field_mesh"], "values": {"gap, in eV": {"r²SCAN": 1.15, "TASK": 1.95, "HSE06": 2.2, "HISS": 3.21, "DD-PBE0": 3.01, "DD-RSH-CAM": 3.84}, "valence edge against a reference at the O atoms, in eV": {"r²SCAN": -10.11, "TASK": -10.6, "HSE06": -10.92, "HISS": -11.98, "DD-PBE0": -11.42, "DD-RSH-CAM": -12.24}, "conduction edge against a reference at the O atoms, in eV": {"r²SCAN": -8.97, "TASK": -8.66, "HSE06": -8.71, "HISS": -8.77, "DD-PBE0": -8.4, "DD-RSH-CAM": -8.39}, "electron's effective mass, in m₀": {"r²SCAN": 0.208, "TASK": 0.254, "HSE06": 0.228}, "optical permittivity ε∞": {"r²SCAN": 4.44, "DD-PBE0": 4.01}, "ions' part of the static permittivity": {"r²SCAN": 12.1}, "density, in g/cm³": {"r²SCAN": 6.6}, "mean Sn–O bond, in Å": {"r²SCAN": 2.083}, "mean Zn–O bond, in Å": {"r²SCAN": 2.055}, "mean number of bonds of Sn": {"r²SCAN": 5.84}, "mean number of bonds of Zn": {"r²SCAN": 4.47}, "mean number of bonds of O": {"r²SCAN": 3.23}}, "ageing_in_r²SCAN": {"trials": 816, "distinct_lower_forms_found,_summed_over_their_rounds": 2, "lower_forms_taken": 2, "each_cell's_fall_in_energy_eV": [0.22], "like_trials_afterwards_at_random_sites": 24, "falls_of_over_0.04_eV_in_those": []}, "note_on_the_runs": "A run of the ageing, or of its test, holds up to about 50 relaxations, of which only the longest gives the steps and atoms below. A figure in a warning there is one run's.", "run_times": ["anneals by molecular dynamics, and relaxations with a learned potential, and not DFT, 3 runs (152 atoms): 97 to 823 s each on one shared H100.", "r²SCAN relaxation of the atoms and the volume, in our DFT code, 3 runs (152 atoms): 32 to 173 s each on 16 vCPUs (AMD EPYC, Intel Xeon).", "rough r²SCAN relaxations that age the cell, in our DFT code, 273 runs (151 to 153 atoms): 96 to 1,426 s each on 8 vCPUs (AMD EPYC, Intel Xeon).", "r²SCAN relaxations of the ageing's lower forms, in our DFT code, 2 runs (152 atoms): 46 to 53 s each on 16 vCPUs (AMD EPYC).", "permittivities by perturbation theory, in r²SCAN and then DD-PBE0, in our DFT code (152 atoms): 86 s on one H100.", "single points in r²SCAN, TASK, HSE06, HISS, DD-PBE0, DD-RSH-CAM, with the search for lower states, in our DFT code (152 atoms): 159 s on one H100.", "effective masses by perturbation theory, in r²SCAN, TASK and HSE06, in our DFT code (152 atoms): 23 s on one H100.", "r²SCAN relaxations that test the cell's ageing, in our DFT code (153 atoms): 1,696 s on 16 vCPUs (AMD EPYC)."]}